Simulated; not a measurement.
{"formula": "Cu2Mn(AsO4)2", "space_group": "P-1", "property": "relaxed structure and formation energy", "method": {"name": "r²SCAN+U (U = 1.7 eV on Mn)", "program": "dft", "known_error": "On oxides and halides with a U in our tests, it missed measured formation enthalpies by 0.03 eV per atom and volumes by 1% on average. Its competing phases and elements may have used one too. Put on one zero, their energies agreed within 0.13 meV per atom in nine of ten, but about one magnetic run in fifty ended in another state."}, "notes": ["The hull is built from a list of measured and predicted phases of these elements, in the same method. Most of those were relaxed by a learned potential and then loosely by DFT, which in a few left the potential's cell as it was.", "The energies of the metals with a U, and of O₂, F₂ and Cl₂, each have a shift that is fitted to measured formation enthalpies.", "A label such as O1 counts that element's sites, in the structure's order.", "The formation energy is relative to fcc Cu, Mn's fitted energy, black As (not its usual form) and O₂'s fitted energy.", "r²SCAN binds monovalent Cu in oxides too weakly against divalent Cu and the metal, by about 0.1 eV for each Cu atom in our test against measurement. So it makes Cu₂O unstable against CuO and Cu, though the real one is stable.", "Its gap is called direct or indirect in the zone of the magnetic cell, which is twice as large as the crystal's primitive cell and folds its bands.", "r²SCAN+U can choose the wrong magnetic order, or give one to a crystal that really has none."], "caution": "Some of these results are doubtful; see the notes after them.", "structure": {"cell": {"a": 5.432, "b": 5.225, "c": 6.318, "alpha": 77.08, "beta": 90.7, "gamma": 64.61}, "sites": [["Cu", "2i", 0.2898, 0.2472, 0.2964], ["Mn", "1a", 0, 0, 0], ["As", "2i", 0.3356, 0.4037, 0.778], ["O", "2i", 0.0943, 0.7528, 0.7043], ["O", "2i", 0.2492, 0.2195, 0.0018], ["O", "2i", 0.3475, 0.6118, 0.1784], ["O", "2i", 0.3592, 0.1948, 0.6022]], "relaxed_in": "r²SCAN+U (U = 1.7 eV on Mn)", "before_relaxation": {"source": "a calculated one from the Open Quantum Materials Database", "space_group": "P-1", "cell": {"a": 5.172, "b": 5.407, "c": 6.319, "alpha": 69.6, "beta": 83.02, "gamma": 67.12}, "sites": [["Cu", "2i", 0.2722, 0.211, 0.3323], ["Mn", "1a", 0, 0, 0], ["As", "2i", 0.3586, 0.3741, 0.7743], ["O", "2i", 0.138, 0.7089, 0.638], ["O", "2i", 0.2277, 0.2204, 0.032], ["O", "2i", 0.3193, 0.6241, 0.1888], ["O", "2i", 0.3585, 0.1347, 0.6445]]}}, "values": {"formation_energy_eV_per_atom": -1.363, "energy_above_hull_meV_per_atom": 32, "band_gap_eV": 1.03, "gap_is_direct": false, "least_direct_gap_eV": 1.08, "density_g_per_cm3": 4.87, "volume_Å3_per_atom": 12.05, "magnetic_order": "antiferromagnetic", "kind_of_order_is_decided_in_this_method": true, "net_moment_μB_per_formula_unit": 0.0, "dimensions_of_bonding": 3, "is_polar": false, "nearest_neighbours_Å": {"As–O": 1.68, "Cu–O": 1.9, "Mn–O": 2.12}, "neighbours": {"Cu": "5 O at 1.90 to 2.22 Å [CuO₅ trigonal bipyramid]", "Mn": "6 O (2 at 2.12, 2 at 2.14 and 2 at 2.44 Å) [MnO₆ octahedron, uneven bonds, angles 70 to 110°]", "As": "4 O at 1.68 to 1.72 Å [AsO₄ tetrahedron, angles 100 to 117°]", "O1": "1 As at 1.68 Å, 1 Cu at 2.09 Å (As–O–Cu 108°) and 1 Mn at 2.44 Å", "O2 and O3": "1 As at 1.70 to 1.72 Å, 1 Cu at 1.92 to 2.04 Å and 1 Mn at 2.12 to 2.14 Å", "O4": "1 As at 1.69 Å and 2 Cu at 1.90 and 2.22 Å"}, "shortest_distances_of_other_pairs_Å": {"Cu–Cu": 3.21, "Cu–Mn": 3.23}, "lowest_mixture_of_other_formulas": [{"formula": "MnAs2O6", "space_group": "P-31m", "share_of_atoms": 0.692, "formation_energy_eV_per_atom": -1.639, "structure_is_from": "the Materials Project"}, {"formula": "CuO", "space_group": "C2/c", "share_of_atoms": 0.308, "formation_energy_eV_per_atom": -0.845, "structure_is_from": "the Materials Project"}], "energy_above_that_mixture_meV_per_atom": 32}, "notes_on_the_results": {"notes": ["DFT reaches this structure both by itself and after a learned potential has taken the relaxation's first steps. No distortion of lower symmetry was looked for, except any that an order of spins or orbitals brings, so the crystal may be unstable against one.", "The crystal's relaxation moved far from the starting structure.", "Through its 5 O, Cu shares edges with 1 Cu and 1 Mn, and corners with 1 Mn and 5 As. Through its 6 O, Mn shares edges with 2 Cu, and corners with 2 Cu and 6 As. Through its 4 O, As shares corners with 5 Cu and 3 Mn.", "Another structure of this formula, one from OQMD in space group P1, lies 6 meV per atom below the crystal. That structure has a formation energy of −1.369 eV per atom and 12.0 Å³ per atom, and is listed with 13 atoms in its primitive cell. On its own mesh of k-points, that structure's gap is 1.0 eV in r²SCAN+U (a full calculation may find another magnetic order, and a gap that differs by about 1 eV).", "Occupations of the d shells' natural orbitals, out of 1 for each spin, with U = 1.7 eV on Mn: Mn, majority 1.00 × 2, 0.99 × 2, 0.97 and minority 0.10, 0.06, 0.03, 0.02 × 2.", "The crystal has moments on Cu, which has no U, and in our tests on such compounds the gap in r²SCAN+U was typically a third of HSE06's."]}, "run_times": {"relaxation_and_ground_state": ["The learned potential PET-OMat, first guess at the structure, which DFT may not use (13 atoms): 9 s on 4 vCPUs (AMD EPYC).", "r²SCAN+U single point, 25 runs (spin-polarised): from 10 s (13 atoms, 60 k-points) to 65 s (13 atoms, 252 k-points) on 4 vCPUs, summing to 12 min.", "r²SCAN+U single point (13 atoms, 384 k-points, spin-polarised): 4 s on one H100 GPU.", "r²SCAN+U single point, 4 runs (spin-polarised): from 8 s (13 atoms, 96 k-points, light settings) to 28 s (26 atoms, 140 k-points) on 16 vCPUs (AMD EPYC), summing to 70 s.", "r²SCAN+U search for the lowest filling of the orbitals, 2 runs (13 atoms, 18 k-points, spin-polarised, light settings): 20 to 23 s each on 4 vCPUs (Intel Xeon 6975P-C).", "r²SCAN+U relaxation, 3 runs (13 atoms, spin-polarised): from 62 s (100 k-points, 10 steps) to 2.5 min (120 k-points, 12 steps) on 4 vCPUs (Intel Xeon), summing to 4.6 min.", "r²SCAN+U relaxation, 3 runs (spin-polarised): from 3 s (13 atoms, 60 k-points, 2 steps) to 7 s (26 atoms, 60 k-points, 11 steps) on one H100 GPU, summing to 15 s.", "r²SCAN+U relaxation (26 atoms, 60 k-points, spin-polarised, 2 steps): 12 s on 16 vCPUs (AMD EPYC).", "r²SCAN+U single point with band energies, 3 runs (26 atoms, 140 k-points, spin-polarised): from 4 s (bands at 30 k-points) to 5 s (bands at 131 k-points) on one H100 GPU, summing to 12 s.", "Together these used 92 vCPU-minutes and 32 s of an H100."]}}